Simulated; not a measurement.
{"formula": "Sr2NI", "space_group": "R-3m", "property": "infrared spectrum", "method": {"name": "r²SCAN+rVV10, from the harmonic vibrations at Γ and the Born charges, with the response to a field in r²SCAN", "program": "dft", "known_error": "In our tests of r²SCAN on 200 measured infrared and Raman lines of 41 crystals, half of the frequencies were within 1.6% and nine in ten within 7%, soft ones worst, but no intensity was compared with a measurement."}, "notes": ["By symmetry, the optical modes are A1g + Eg, seen in Raman spectra alone; and 2A2u + 2Eu, seen in infrared spectra alone.", "Only a few kinds of bond are examined in naming a mode's motion, so it may also stretch others.", "The lines are at their harmonic, transverse frequencies. Stability away from Γ wasn't calculated. Intensities are areas, averaged over directions and for a mole of the formula as it's written. A relative one has the largest as 100, and is null where symmetry forbids the line. Brackets give the direction of the field that is absorbed. Only the main shares of the kinetic energy are given.", "The values leave out spin–orbit coupling.", "The remaining notes are on the crystal's structure and ground state.", "The gap in r²SCAN+rVV10 is typically 20 to 30% too narrow, by our tests."], "structure": {"cell": {"a": 3.994, "c": 23.087}, "sites": [["Sr", "6c", 0, 0, 0.2765], ["N", "3a", 0, 0, 0], ["I", "3b", 0, 0, 0.5]], "relaxed_in": "r²SCAN+rVV10", "starting_structure": "a measured one from the Crystallography Open Database"}, "values": {"infrared_active_lines": 4, "strongest_line_cm-1": 235, "its_intensity_km_per_mol": 1866, "total_intensity_km_per_mol": 2489, "highest_polar_longitudinal_frequency_cm-1": 422, "lines": [{"frequency_cm-1": 70, "symmetry": "Eu (⊥ c)", "relative_intensity": 3, "raman_active": false, "kinetic_energy": "I 60%, Sr 38%"}, {"frequency_cm-1": 106, "symmetry": "Eg", "relative_intensity": null, "raman_active": true, "kinetic_energy": "Sr 100%"}, {"frequency_cm-1": 112, "symmetry": "A2u (∥ c)", "relative_intensity": 4, "raman_active": false, "kinetic_energy": "I 59%, Sr 40%"}, {"frequency_cm-1": 194, "symmetry": "A1g", "relative_intensity": null, "raman_active": true, "kinetic_energy": "Sr 100%"}, {"frequency_cm-1": 235, "symmetry": "Eu (⊥ c)", "relative_intensity": 100, "raman_active": false, "kinetic_energy": "N 94%", "motion": "stretches Sr–N"}, {"frequency_cm-1": 359, "symmetry": "A2u (∥ c)", "relative_intensity": 27, "raman_active": false, "kinetic_energy": "N 95%", "motion": "stretches Sr–N"}]}, "ground_state": {"method": "r²SCAN+rVV10", "program": "dft", "energy_above_hull_meV_per_atom": 0, "magnetic_order": "none"}, "notes_on_the_results": {"notes": ["The Born charges, as means over directions and each element's atoms, are 2.25 for Sr, −3.15 for N and −1.35 for I. A line's dipole needn't follow from the mean Born charges, since their principal values run from −1.77 to −1.13 for I."]}, "run_times": {"this_property": ["r²SCAN+rVV10 finite-difference Γ-point phonons with their ground state (4 atoms, 196 k-points): 14 s on 16 vCPUs (AMD EPYC).", "r²SCAN DFPT permittivity and Born charges with their ground state (4 atoms, 196 k-points, further k-points of its own for the field's response): 24 s on 4 vCPUs (AMD EPYC).", "Together these used 5.3 vCPU-minutes."]}}